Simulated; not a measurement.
{"title": "HF breaking the Si–N back bond (to *N) of (*N)₂(*NH)Si(OH), on β-Si₃N₄(0001) with 6.0 OH and 6.0 NH per nm²", "sort": "cleavage of a back bond", "process": "chemical etching, by neutral molecules or atoms in a vacuum, with no ions, light or solvent", "equation": "(*N)₂(*NH)Si(OH) + HF(g) → (*N)(*NH)SiF(OH) + *NH", "notation": "A star marks an atom that is bound to the rest of the solid, a dot a dangling bond, and (g) one molecule or atom in the gas.", "surface": "β-Si₃N₄(0001) with 6.0 OH and 6.0 NH per nm².", "molecules": ["HF, hydrogen fluoride"], "series": [{"series": "A molecule breaks one of a surface atom's bonds (the proton's relay: none; the surface: β-Si₃N₄(0001) with 6.0 OH and 6.0 NH per nm²; the site: 1; the bond: to *N (a back bond); the atom's end groups: (OH); the atom's bonds to the solid: 3)", "what_changes": "the etchant", "here": "HF"}, {"series": "A molecule breaks one of a surface atom's bonds (the etchant: HF; the surface: β-Si₃N₄(0001) with 6.0 OH and 6.0 NH per nm²; the site: 1; the bond: to *N (a back bond); the atom's end groups: (OH); the atom's bonds to the solid: 3)", "what_changes": "the proton's relay", "here": "none"}, {"series": "A molecule breaks one of a surface atom's bonds (the etchant: HF; the proton's relay: none; the surface: β-Si₃N₄(0001) with 6.0 OH and 6.0 NH per nm²; the site: 1; the atom's end groups: (OH); the atom's bonds to the solid: 3; the kind of bond: one to the solid)", "what_changes": "the bond", "here": "to *N (a back bond)"}, {"series": "A molecule breaks one of a surface atom's bonds (the etchant: HF; the proton's relay: none; the surface: β-Si₃N₄(0001) with 6.0 OH and 6.0 NH per nm²; the site: 1; the bond: to *N (a back bond); the atom's bonds to the solid: 3)", "what_changes": "the atom's end groups", "here": "(OH)"}, {"series": "A molecule breaks one of a surface atom's bonds (the etchant: HF; the proton's relay: none; the atom's end groups: (OH); the atom's bonds to the solid: 3; the kind of bond: one to the solid)", "what_changes": "the surface and its site, and where an atom has unlike bonds the one that breaks", "here": "β-Si₃N₄(0001) with 6.0 OH and 6.0 NH per nm²; site 1; (*N)₂(*NH)Si(OH); bond to *N (a back bond)"}], "method": {"slab": "The slab was cut from the bulk crystal, with five atomic planes. Its lowest layers are held at the bulk's places, and their cut bonds are capped with H. Its top was annealed with the learned potential PET-MAD-S 1.6, and r²SCAN+rVV10 then chose among several forms. For this record DFT relaxed all but the 60 held atoms of the slab's 150 (Si₄₅N₆₀H₃₆O₉), in a periodic cell of 13.16 by 13.16 Å at 120° (1.50 nm²) that is 25 Å high. The cell's sides and the held atoms' places were set beforehand, with our DFT code, another plane-wave PAW code.", "dft": "Plane-wave PAW DFT in VASP 6.6.1, with a cutoff of 500 eV, the Γ point alone, Gaussian smearing of 0.01 eV and a dipole correction. Each gas is one molecule in a box, at the same cutoff. The PAW datasets are VASP's F_GW_new, H_GW, N_GW_new, O_GW_new and Si, whose projectors are applied in real space on slabs. Structures were converged on r²SCAN+rVV10's own forces, to 0.03 eV/Å unless a doubt says otherwise, by our optimiser, in which a learned potential only chooses the next point. Each energy is then a single point from a fresh start, with its total moment held at a whole number. Where a closed shell on a slab had orbitals that polarise easily, or a narrow gap, a start with opposed moments was tried too, and a triplet if that won, if the gap was narrow or, in r²SCAN+rVV10, if one atom had filled and empty levels close together. A molecule with a small gap was tried at other total moments. Other methods began from r²SCAN+rVV10's moments, and on a slab kept an open shell's total. The lowest state is given, and that search can miss a lower one. The values in HSE06-D3(BJ), rev-vdW-DF2 and RPBE are such single points on r²SCAN+rVV10's structures, and not those methods' own minima or saddles. RPBE has no dispersion term, so can put a state that dispersion binds, as it does a large adsorbed molecule, far too high. Short launches in RPBE start each run, seed its spins, and print the charges of r²SCAN+rVV10's orbitals, which they then hold still. Their energies and forces, of which VASP can warn, aren't used. HSE06's exact exchange is on VASP's coarser grid (PRECFOCK = Fast), which by an estimate puts about 1% of such cases off by 0.02 to 0.05 eV, or over 10% of a small value.", "search": "Paths were searched with the potential PET-MAD (PET-MAD-S 1.6, learned from r²SCAN without spin), with D3(BJ) added. From 2 choices of reacting atoms it relaxed 174 poses with the bonds half made, tried to climb from 11 of them to saddles, and drove the bonds from 16 other starts, and found 12 paths, repeats included. 4 of the lowest paths were then tried in DFT. The record gives one that runs downhill from the gas if there is one, and otherwise the lowest, preferring those without side reactions. Each saddle has a negative curvature in DFT, and was followed down on both sides. A lower path, or another reaction altogether, may exist. Any barrier between the gas and the path's start wasn't searched for in DFT. Beside those counts, a second search from 22 new starts, with another learned potential, offered DFT one further path. The lowest product was also sought by a second search, from new starts.", "clusters": "A value “on a cluster” is the slab's in HSE06-D3(BJ), plus the named method's less HSE06-D3(BJ)'s on H12FN3OSi3, which is cut from each structure around the reacting atoms, with H on its 9 cut bonds. A gas is its own cluster. Those runs are PySCF's, all-electron and scalar-relativistic (X2C), with density fitting and no counterpoise correction. The functionals are in x2c-TZVPPall with added diffuse functions, and the VV10 and rVV10 terms are evaluated on densities that were converged without them. CCSD(T) is on restricted Hartree–Fock orbitals in x2c-TZVPPall, with a frozen core, and without the empty natural orbitals that MP2 and HSE06 hardly fill. MP2 adds those orbitals and the step to x2c-QZVPPall with diffuse functions, without extrapolating. Whatever the cluster leaves out, such as most of a molecule's binding by dispersion, stays the hybrid's. As a test of the cut, the change from r²SCAN+rVV10 to HSE06-D3(BJ) in the barrier differs by 0.00 eV between cluster and slab, or 0% of that value. In six steps of deposition, ωB97M-V's values on a cluster lay a mean 0.07 eV (6%) from its values on the whole slab in our DFT code, mostly binding more, and 0.19 eV (25%) for one adsorption.", "zero_point_terms": "They are harmonic, from the vibrations of 11 atoms at and around the reacting bonds, with all the others held. DFT's are from central differences of 0.03 Å, which soften the turning of an X–H, so that a free H₂'s or HF's reads up to about 200i cm⁻¹. "}, "known_errors": ["Where 17 saddles from the same search were set against experiments, mostly for small molecules on silicon and metals, r²SCAN+rVV10's energy from the gas was off by 0.38 eV on average (70% of their mean size), and too low in 16. Against seven measured activation energies of eliminations from silanes, halodisilanes and germanes in the gas, r²SCAN+rVV10 with zero-point terms was off by 0.18 eV on average (8%), and missed our mark on the changes between like reactions (0.28 eV off, or about 100% of their mean size). On those molecules ωB97M-V (7%) and CCSD(T) (5%) met our marks. The highest step of one atom's removal didn't predict the measured activation energies of eight whole etches of Si and SiO₂, and missed our mark. Three of those, all by halogens or their atoms, had a stage for which no path to a stable product was found, and the other five were off by 0.8 eV on average (about 80%). These checks, and any counts of repeated searches, are from calculations in our DFT code, another code. The quickest 26 of 28 steps that were searched afresh in both codes had the same sort of outcome, though in one a search found only a part of the path. Their r²SCAN+rVV10 barriers and other energies differed by a mean 0.018 eV (under 2%), and by at most 0.05 eV but for two reaction energies (0.13 and 0.28 eV), whose searches probably found different products. The other 2 weren't compared.", "In a random 44 steps with a whole barrier, a harder search from another seed moved that by a mean 0.04 eV (3%), and lowered no highest saddle by over 0.05 eV, but in two it found only a barrier 0.3 or 0.5 eV (5 or 48%) higher. Of eight with a partial or stray path, it lowered one by 1.05 eV (75% of those barriers' mean). Of 11 with no barrier, it gave a saddle in one. ", "Energies are electronic ones, extrapolated to no smearing, with no zero-point, thermal or entropy terms and no spin–orbit coupling. They hold for this slab and coverage, and the slab's size wasn't varied for this case."], "reacting_bonds": {"mechanism_searched": "The reacting Si atom gains F, and the N atom from which it parts gains H.", "site_and_mechanism": "directly", "bonds_to_form": ["Si85–F151", "N94–H152"], "bonds_to_break": ["F151–H152", "Si85–N94"]}, "outcome": "Two saddles were found on the path.", "values": [{"quantity": "barrier", "definition": "The energy of saddle 1 less that of the path's start. It's the path's largest rise from a minimum to a later saddle.", "eV": {"r²SCAN+rVV10": 1.22, "CCSD(T) on a cluster": 1.36, "HSE06-D3(BJ)": 1.31, "rev-vdW-DF2": 1.17, "RPBE": 1.35, "ωB97M-V on a cluster": 1.28}, "agreement": "The slab's 3 methods with dispersion span 0.14 eV, or 11% of r²SCAN+rVV10's value.", "zero_point_term_to_add_eV": {"r²SCAN+rVV10": -0.01}}, {"quantity": "saddle's energy from the gas", "definition": "The energy of saddle 1 less that of the reactants apart. It's negative where the saddle lies below the gas's level.", "eV": {"r²SCAN+rVV10": 0.67, "CCSD(T) on a cluster": 0.94, "HSE06-D3(BJ)": 0.84, "rev-vdW-DF2": 0.69, "RPBE": 1.12, "ωB97M-V on a cluster": 0.82}, "agreement": "The slab's 3 methods with dispersion agree on the sign, and span 0.17 eV, or 25% of r²SCAN+rVV10's value. RPBE, without dispersion, has the same sign as r²SCAN+rVV10.", "zero_point_term_to_add_eV": {"r²SCAN+rVV10": 0.07}}, {"quantity": "reverse barrier", "definition": "The energy of saddle 1 less that of the path's end. It's the largest such rise on the way back from the path's end.", "eV": {"r²SCAN+rVV10": 0.82, "CCSD(T) on a cluster": 0.88, "HSE06-D3(BJ)": 0.78, "rev-vdW-DF2": 0.62, "RPBE": 0.43, "ωB97M-V on a cluster": 0.83}, "agreement": "The slab's 3 methods with dispersion span 0.20 eV, or 24% of r²SCAN+rVV10's value.", "zero_point_term_to_add_eV": {"r²SCAN+rVV10": -0.04}}, {"quantity": "adsorption energy", "definition": "The energy of the path's start less that of the reactants apart. It's negative where the gas binds, before it reacts. Only places near the reacting sites were searched.", "eV": {"r²SCAN+rVV10": -0.55, "CCSD(T) on a cluster": -0.42, "HSE06-D3(BJ)": -0.47, "rev-vdW-DF2": -0.48, "RPBE": -0.23, "ωB97M-V on a cluster": -0.46}, "agreement": "The slab's 3 methods with dispersion agree on the sign, and span 0.08 eV, or 15% of r²SCAN+rVV10's value. RPBE, without dispersion, has the same sign as r²SCAN+rVV10.", "zero_point_term_to_add_eV": {"r²SCAN+rVV10": 0.08}}, {"quantity": "reaction energy", "definition": "The energy of the path's end less that of the reactants apart. It's negative where the step releases energy. The product is the minimum in which this path ends, and may not be the lowest.", "eV": {"r²SCAN+rVV10": -0.15, "CCSD(T) on a cluster": 0.06, "HSE06-D3(BJ)": 0.05, "rev-vdW-DF2": 0.07, "RPBE": 0.69, "ωB97M-V on a cluster": -0.02}, "agreement": "The slab's 3 methods with dispersion disagree on the sign, and span 0.22 eV, or 147% of r²SCAN+rVV10's value. RPBE, without dispersion, has the opposite sign to r²SCAN+rVV10. CCSD(T) on a cluster has the opposite sign to r²SCAN+rVV10.", "zero_point_term_to_add_eV": {"r²SCAN+rVV10": 0.11}}, {"quantity": "reaction energy to the lowest product found", "definition": "The same equation's energy, to the lowest product of a separate search over sites and conformers, which a learned potential proposed and DFT relaxed. No path to that product was calculated. This case's series take this value. Its route or site: directly. In it N79 is bonded to H152, Si43 and Si67; Si85 is bonded to F151, O133, N94 and N99; F151 is bonded to Si85; H152 is bonded to N79.", "eV": {"r²SCAN+rVV10": -0.35, "HSE06-D3(BJ)": -0.16, "rev-vdW-DF2": -0.19, "RPBE": 0.01}, "agreement": "The slab's 3 methods with dispersion agree on the sign, and span 0.19 eV, or 54% of r²SCAN+rVV10's value."}], "rate_constants": {"about": "log₁₀ of rates in s⁻¹ over one saddle at one site, by harmonic transition-state theory. Each takes its method's energies, and r²SCAN+rVV10's quantum vibrations of the atoms that the zero-point terms cover, with those under 50 cm⁻¹ raised to that. The spread is that of the methods with dispersion. It isn't the whole error, since tunnelling, other paths, anharmonic motion and the other atoms' entropy are left out. None is given where a barrier is too low for the theory, or from a molecule that the method binds by under 3kT. They haven't been checked against measurements, and aren't rates of growth or etching.", "tables": [{"of": "From the gas over saddle 1. It's for a free site and an ideal gas at 1 Torr, and holds while adsorbed molecules mostly desorb again. None is given where they would mostly fill the site.", "rates": [{"celsius": 25, "log10_per_second": {"r²SCAN+rVV10": -9.7, "CCSD(T) on a cluster": -14.4, "HSE06-D3(BJ)": -12.6, "rev-vdW-DF2": -10.1, "RPBE": -17.3, "ωB97M-V on a cluster": -12.2}, "spread_in_decades": 4.7}, {"celsius": 250, "log10_per_second": {"r²SCAN+rVV10": -4.6, "CCSD(T) on a cluster": -7.3, "HSE06-D3(BJ)": -6.3, "rev-vdW-DF2": -4.8, "RPBE": -8.9, "ωB97M-V on a cluster": -6.1}, "spread_in_decades": 2.7}, {"celsius": 600, "log10_per_second": {"r²SCAN+rVV10": -1.9, "CCSD(T) on a cluster": -3.5, "HSE06-D3(BJ)": -2.8, "rev-vdW-DF2": -2.0, "RPBE": -4.4, "ωB97M-V on a cluster": -2.7}, "spread_in_decades": 1.6}]}, {"of": "From the path's start over saddle 1. The molecule can desorb instead, so this doesn't rank gases by how readily they react.", "rates": [{"celsius": 25, "log10_per_second": {"r²SCAN+rVV10": -8.3, "CCSD(T) on a cluster": -10.8, "HSE06-D3(BJ)": -9.9, "rev-vdW-DF2": -7.5, "RPBE": -10.6, "ωB97M-V on a cluster": -9.4}, "spread_in_decades": 3.3}, {"celsius": 250, "log10_per_second": {"r²SCAN+rVV10": 0.4, "CCSD(T) on a cluster": -1.0, "HSE06-D3(BJ)": -0.5, "rev-vdW-DF2": 0.8, "RPBE": -0.9, "ωB97M-V on a cluster": -0.2}, "spread_in_decades": 1.8}, {"celsius": 600, "log10_per_second": {"r²SCAN+rVV10": 5.0, "CCSD(T) on a cluster": 4.1, "HSE06-D3(BJ)": 4.4, "rev-vdW-DF2": 5.2, "RPBE": null, "ωB97M-V on a cluster": 4.6}, "spread_in_decades": 1.1}]}, {"of": "Backwards from the path's end over saddle 1.", "rates": [{"celsius": 25, "log10_per_second": {"r²SCAN+rVV10": -0.8, "CCSD(T) on a cluster": -1.9, "HSE06-D3(BJ)": -0.2, "rev-vdW-DF2": 2.5, "RPBE": 5.8, "ωB97M-V on a cluster": -1.1}, "spread_in_decades": 4.4}, {"celsius": 250, "log10_per_second": {"r²SCAN+rVV10": 4.8, "CCSD(T) on a cluster": 4.2, "HSE06-D3(BJ)": 5.2, "rev-vdW-DF2": 6.7, "RPBE": 8.6, "ωB97M-V on a cluster": 4.7}, "spread_in_decades": 2.5}, {"celsius": 600, "log10_per_second": {"r²SCAN+rVV10": 7.8, "CCSD(T) on a cluster": 7.4, "HSE06-D3(BJ)": 8.0, "rev-vdW-DF2": 8.9, "RPBE": 10.1, "ωB97M-V on a cluster": 7.7}, "spread_in_decades": 1.5}]}]}, "states": {"about": "All of these are r²SCAN+rVV10's, unless a key names another method. An atom's number is its place in the cell, and a bonded neighbour is any atom within about 1.3 times the sum of the covalent radii, which at a saddle can be a mere contact. Energies count from the surface before the step, with any arriving gas far away. An imaginary wavenumber is from DFT's curvature along a direction that the optimiser's model gave, so its size is roughly a lower limit. Stiff vibrations are the harmonic ones above 1300 cm⁻¹, of the atoms around the reacting bonds alone. A slab's gap and edges are those of the whole thin slab at its k-points, surface states and underside included, so they aren't the material's own. Where a molecule has no bound empty level, its LUMO is a state of its box. The dipole is the whole cell's, and is positive where its positive end is on top. Bader's charges are from VASP's smooth valence density, in basins that critic2 found, and in tests lay up to 0.23 e from those of our DFT code (about 6% of Si's, and 10% of H's). ", "in_order": [{"state": "the surface before the step", "is": "a minimum", "lengths_Å": {"Si85–N94": 1.72}, "stiff_vibrations_per_cm": [3405, 3608], "bonded_neighbours_Å": {"Si85": "O133 1.63, N99 1.72, N94 1.72, N79 1.74", "N94": "Si88 1.72, Si91 1.72, Si85 1.72"}, "bader_charges_e": {"Si85": 3.13, "N94": -2.31}, "gap_eV": {"r²SCAN+rVV10": 4.63, "HSE06-D3(BJ)": 5.02}, "band_edges_from_the_vacuum_eV": {"r²SCAN+rVV10": {"highest_filled": -6.62, "lowest_empty": -1.99}, "HSE06-D3(BJ)": {"highest_filled": -7.26, "lowest_empty": -2.24}}, "dipole_e_Å": -1.22}, {"state": "the arriving gas", "is": "a molecule of HF", "lengths_Å": {"F151–H152": 0.92}, "stiff_vibrations_per_cm": [4055], "bonded_neighbours_Å": {"F151": "H152 0.92", "H152": "F151 0.92"}, "bader_charges_e": {"F151": -0.77, "H152": 0.77}, "homo_lumo_gap_eV": {"r²SCAN+rVV10": 9.72, "HSE06-D3(BJ)": 10.73}}, {"state": "the path's start", "is": "a minimum", "energy_eV": -0.55, "lengths_Å": {"Si85–F151": 3.71, "N94–H152": 2.96, "F151–H152": 0.96, "Si85–N94": 1.73}, "stiff_vibrations_per_cm": [3247, 3409, 3617], "bonded_neighbours_Å": {"Si85": "O133 1.64, N99 1.71, N94 1.73, N79 1.73", "N94": "Si88 1.71, Si91 1.72, Si85 1.73", "F151": "H152 0.96", "H152": "F151 0.96"}, "bader_charges_e": {"Si85": 3.13, "N94": -2.32, "F151": -0.8, "H152": 0.76, "sum over the atoms from the gas": -0.04}, "gap_eV": {"r²SCAN+rVV10": 4.63, "HSE06-D3(BJ)": 5.01}, "dipole_e_Å": -1.2}, {"state": "saddle 1", "is": "a saddle", "energy_eV": 0.67, "lengths_Å": {"Si85–F151": 2.25, "N94–H152": 1.08, "F151–H152": 1.62, "Si85–N94": 1.85}, "angles_deg": {"H152–F151–Si85": 64, "N94–Si85–F151": 73, "F151–H152–N94": 131, "Si85–N94–H152": 88}, "imaginary_wavenumber_per_cm": 201, "stiff_vibrations_per_cm": [1315, 2685, 3330, 3442], "bonded_neighbours_Å": {"Si85": "O133 1.65, N99 1.70, N79 1.76, N94 1.85, F151 2.25", "N94": "H152 1.08, Si88 1.80, Si91 1.81, Si85 1.85", "F151": "Si85 2.25", "H152": "N94 1.08"}, "bader_charges_e": {"Si85": 3.12, "N94": -2.14, "F151": -0.82, "H152": 0.57, "sum over the atoms from the gas": -0.25}, "gap_eV": {"r²SCAN+rVV10": 4.64, "HSE06-D3(BJ)": 5.0}, "dipole_e_Å": -1.35}, {"state": "intermediate 1", "is": "a minimum", "energy_eV": 0.42, "lengths_Å": {"Si85–F151": 1.76, "N94–H152": 1.03, "F151–H152": 2.1, "Si85–N94": 1.88}}, {"state": "saddle 2", "is": "a saddle", "energy_eV": 0.53, "lengths_Å": {"Si85–F151": 1.74, "N94–H152": 1.03, "F151–H152": 2.89, "Si85–N94": 1.95}, "angles_deg": {"H152–F151–Si85": 55, "N94–Si85–F151": 112, "F151–H152–N94": 90, "Si85–N94–H152": 100}, "stiff_vibrations_per_cm": [3323, 3497, 3801], "bonded_neighbours_Å": {"Si85": "O133 1.73, N99 1.74, N79 1.80, N94 1.95, F151 1.74", "N94": "H152 1.03, Si91 1.83, Si88 1.84, Si85 1.95", "F151": "Si85 1.74", "H152": "N94 1.03"}, "bader_charges_e": {"Si85": 3.15, "N94": -2.01, "F151": -0.86, "H152": 0.48, "sum over the atoms from the gas": -0.39}, "gap_eV": {"r²SCAN+rVV10": 4.64, "HSE06-D3(BJ)": 5.04}, "dipole_e_Å": -0.97}, {"state": "the path's end", "is": "a minimum", "energy_eV": -0.15, "lengths_Å": {"Si85–F151": 1.61, "N94–H152": 1.02, "F151–H152": 4.02, "Si85–N94": 2.84}, "stiff_vibrations_per_cm": [3447, 3469, 3794], "bonded_neighbours_Å": {"Si85": "F151 1.61, O133 1.64, N99 1.69, N79 1.71", "N94": "H152 1.02, Si91 1.71, Si88 1.72", "F151": "Si85 1.61", "H152": "N94 1.02"}, "bader_charges_e": {"Si85": 3.17, "N94": -2.0, "F151": -0.88, "H152": 0.48, "sum over the atoms from the gas": -0.4}, "gap_eV": {"r²SCAN+rVV10": 4.64, "HSE06-D3(BJ)": 5.05}, "dipole_e_Å": -1.04}]}, "structures": {"about": "Positions in Å of the reacting groups and the atoms that hold them, with the vacuum along +z. The minima and saddles are r²SCAN+rVV10's. The slab is periodic in its plane, so two bonded atoms may be printed a cell apart.", "the path's start": "N79 1.96 1.39 11.56; Si85 1.54 2.21 13.02; Si88 3.88 4.01 12.97; Si91 1.14 5.17 13.01; N94 2.19 3.81 13.14; N99 -0.16 2.41 12.97; O133 2.09 1.38 14.32; F151 3.67 3.02 15.95; H152 3.98 3.82 15.50", "saddle 1": "N79 1.97 1.40 11.58; Si85 1.51 2.11 13.12; Si88 3.96 4.03 13.01; Si91 1.10 5.23 13.00; N94 2.20 3.82 13.31; N99 -0.16 2.37 12.95; O133 2.39 1.20 14.17; F151 1.01 2.78 15.21; H152 2.02 3.73 14.37", "saddle 2": "N79 1.92 1.37 11.63; Si85 1.44 1.97 13.26; Si88 3.98 4.02 13.00; Si91 1.10 5.15 13.01; N94 2.20 3.76 13.41; N99 -0.11 2.60 12.81; O133 2.78 1.27 14.10; F151 0.62 1.49 14.72; H152 2.25 3.86 14.44", "the path's end": "N79 1.86 1.23 11.56; Si85 1.05 1.39 13.06; Si88 3.94 4.03 13.04; Si91 1.16 5.24 13.03; N94 2.25 3.95 13.32; N99 -0.22 2.51 12.95; O133 2.00 1.48 14.40; F151 0.13 0.10 13.36; H152 2.08 3.51 14.22"}, "notes_on_the_results": {"doubts": ["The crystal's own narrow channels run straight through the slab, to its held back. Its lowest empty level lies at its back."]}, "run_times": ["search for the lowest product with the learned potential PET-MAD and D3(BJ) (152 atoms): 1,097 s on 16 vCPUs (AMD EPYC).", "search for the step's paths with the learned potential PET-MAD and D3(BJ) (152 atoms): 8,804 s on 16 vCPUs (AMD EPYC).", "starts for a second search with the learned potential PET-MAD and D3(BJ) (152 atoms): 463 s on 8 vCPUs (AMD EPYC).", "searches for saddles and their ends with a learned potential, and not DFT (152 atoms): 120 s on one shared H100.", "single points on a second search's paths with the learned potential PET-MAD and D3(BJ) (152 atoms): 115 s on 4 vCPUs (AMD EPYC).", "first guesses at the step's saddles with the learned potential PET-MAD and D3(BJ) (152 atoms): 419 s on 16 vCPUs (AMD EPYC).", "relaxations with a learned potential, and not DFT (152 atoms): 78 s on one shared H100.", "checks of the proposed structures with the learned potential PET-MAD and D3(BJ) (152 atoms): 43 s on 8 vCPUs (AMD EPYC).", "single points of a molecule or a capped cluster in HSE06-D3(BJ), ωB97M-V, r²SCAN+rVV10, in a triple-zeta basis, in PySCF, 6 runs (2 to 20 atoms): 10 to 211 s each on 8 vCPUs (AMD EPYC, Intel Xeon).", "CCSD(T) of a molecule or a capped cluster in a triple-zeta basis, with MP2 in a quadruple-zeta one, in PySCF, 5 runs (18 to 20 atoms): 465 to 1,020 s each on 16 vCPUs (AMD EPYC).", "CCSD(T) of a molecule or a capped cluster in a triple-zeta basis, with MP2 in a quadruple-zeta one, in PySCF (2 atoms): 10 s on 8 vCPUs (AMD EPYC)."]}